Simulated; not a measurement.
{"formula": "Zn2HfO4", "space_group": "C2/m", "property": "lattice thermal conductivity", "of": {"temperature_K": 600}, "method": {"name": "the phonons' Boltzmann equation with three-phonon, four-phonon and isotope scattering, and wave-like tunnelling between branches, on forces from r²SCAN", "program": "The DFT code, phono3py 4.13 and FourPhonon 1.3, with our own scripts for the force constants", "known_error": "In our test of r²SCAN near 300 K on 7 crystals with such strongly damped phonons, it was typically a factor of 1.4 from the measured value, and mostly too low."}, "notes": ["The crystal is taken as perfectly ordered, and any mixing of its elements on one kind of site, as in a solid solution, would usually lower the conductivity, and greatly if their masses differ widely.", "The conductivity is a mean over directions, for the perfect lattice as it is at 0 K, whether or not that survives to this temperature.", "The force constants were fitted to the forces in 206 randomly displaced supercells, with Born charges found by perturbation theory with r²SCAN.", "The strongest bonds set the cubic forces' share, which says little of a loosely held atom.", "The carriers' medians are weighted by the heat that each mode carries, and that of the free path needn't be the product of the other two. These medians follow whichever modes still carry the heat, so more scattering can raise them.", "Branches are counted from the lowest at each wavevector.", "The phonons' mesh has 1,530 wavevectors, and a listed mode's share of the heat is that of all its equivalent wavevectors together. The modes nearest Γ also stand for the longer waves that the mesh misses, so their shares, and those of the lowest frequencies, depend on the mesh.", "Tunnelling between branches is in the conductivity, and is left out of the shares of the heat and of the medians.", "The grains' walls are taken to scatter every phonon. The values by axis within one grain have the bulk crystal's tunnelling.", "An element's sites are numbered in the order in which the structure lists them.", "Wavevectors q are in the reciprocal axes of the conventional cell.", "The values leave out spin–orbit coupling.", "The remaining notes are on the crystal's structure and ground state.", "The gap in r²SCAN is typically 20 to 30% too narrow, by our tests."], "caution": "Some of these results are doubtful; see the notes after them.", "structure": {"cell": {"a": 11.036, "b": 3.248, "c": 5.208, "beta": 107.43}, "sites": [["Zn", "4i", 0.3345, 0, 0.4068], ["Hf", "2a", 0, 0, 0], ["O", "4i", 0.1448, 0, 0.3671], ["O", "4i", 0.4151, 0, 0.1344]], "relaxed_in": "r²SCAN", "starting_structure": "a calculated one from the Alexandria database"}, "values": {"conductivity_W_per_m_K": 5.7, "conductivity_by_axis_W_per_m_K": {"a": 4.1, "b": 7.6, "c": 5.7}, "principal_conductivities_W_per_m_K": [3.9, 5.7, 7.6], "isotopically_pure_conductivity_W_per_m_K": 5.8, "conductivity_in_100_nm_grains_W_per_m_K": 4.1, "conductivity_by_axis_within_one_100_nm_grain_W_per_m_K": {"a": 3.0, "b": 5.6, "c": 3.7}, "frequency_below_which_heat_is_carried_in_100_nm_grains_cm-1": {"50%": 70, "90%": 247}, "percent_of_heat_by_the_lowest_three_branches_in_100_nm_grains": 65, "lattice_thermal_diffusivity_mm2_per_s": 1.9, "isochoric_heat_capacity_MJ_per_m3_K": 3.05, "heat_carriers": {"median_free_path_nm": 29, "median_speed_km_per_s": 2.7, "median_lifetime_ps": 10, "percent_of_heat_capacity_that_carries_half_the_heat": 0.9}, "frequency_below_which_heat_is_carried_cm-1": {"50%": 55, "90%": 192}, "percent_of_heat_by_frequency_cm-1": {"0 to 50": 44, "50 to 100": 31, "100 to 150": 9, "150 to 200": 6, "200 to 250": 2, "250 to 300": 1, "300 to 350": 1, "350 to 400": 1, "over 400": 4}, "percent_of_heat_by_branch": {"1": 25, "2": 34, "3": 16, "4": 4, "5": 5, "6": 4, "7 to 21": 12}, "modes_that_carry_the_most_heat": [{"branch": 2, "at": "q = (0, 1/17, 0)", "equivalent_wavevectors": 2, "frequency_cm-1": 19, "speed_km_per_s": 3.0, "lifetime_ps": 150, "percent_of_heat": 2.6}, {"branch": 2, "at": "q = (0, 0, 1/9)", "equivalent_wavevectors": 2, "frequency_cm-1": 22, "speed_km_per_s": 2.9, "lifetime_ps": 110, "percent_of_heat": 2.2}, {"branch": 2, "at": "q = (0, 1/17, 1/9)", "equivalent_wavevectors": 4, "frequency_cm-1": 31, "speed_km_per_s": 3.4, "lifetime_ps": 48, "percent_of_heat": 2.0}, {"branch": 1, "at": "q = (1/5, 0, 0)", "equivalent_wavevectors": 2, "frequency_cm-1": 16, "speed_km_per_s": 2.6, "lifetime_ps": 150, "percent_of_heat": 2.0}, {"branch": 3, "at": "q = (0, 1/17, 0)", "equivalent_wavevectors": 2, "frequency_cm-1": 39, "speed_km_per_s": 6.2, "lifetime_ps": 27, "percent_of_heat": 2.0}, {"branch": 2, "at": "q = (1/5, 1/17, 0)", "equivalent_wavevectors": 4, "frequency_cm-1": 25, "speed_km_per_s": 3.3, "lifetime_ps": 52, "percent_of_heat": 1.9}, {"branch": 2, "at": "q = (1/5, 1/17, −1/9)", "equivalent_wavevectors": 4, "frequency_cm-1": 36, "speed_km_per_s": 3.5, "lifetime_ps": 43, "percent_of_heat": 1.9}, {"branch": 3, "at": "q = (1/5, 1/17, 0)", "equivalent_wavevectors": 4, "frequency_cm-1": 45, "speed_km_per_s": 5.7, "lifetime_ps": 15, "percent_of_heat": 1.6}], "heat_capacity_weighted_anharmonic_linewidth_percent_of_frequency": 5.1, "cubic_forces_at_classical_thermal_displacements_percent_of_harmonic": 25, "four_phonon_percent_of_heat_carrying_phonons_scattering": 15, "tunnelling_percent_of_conductivity": 7}, "ground_state": {"method": "r²SCAN", "program": "dft", "energy_above_hull_meV_per_atom": 68, "magnetic_order": "none"}, "notes_on_the_results": {"notes": ["The direction of the lowest principal value lies 3° from the normal to b and c.", "The conductivity would be 17% higher without four-phonon scattering, and unchanged in the relaxation-time approximation.", "Our own correction for the longest sound waves, which phono3py's mesh samples poorly, gives 12% of the conductivity.", "Tunnelling isn't calculated again for the mean values without four-phonon scattering, with one isotope of each element and in grains, but is held at 0.43 W/(m K).", "By the fitted force constants, the lowest optical mode at Γ is 84 cm⁻¹, with 75% of its kinetic energy on Zn and 25% on O (15% on O2 and 10% on O1); and the lowest mode of the waves that double the cell, at q = (1, 0, 1/2), is 51 cm⁻¹, with 56% of its kinetic energy on Hf and 34% on Zn.", "At 600 K its phonons are strongly damped. Heat then also shifts their frequencies, which is left out, and can change the value by a third or more.", "A separate calculation of its harmonic spectrum, by frozen waves, found no imaginary mode at its own wavevectors."]}, "run_times": {"this_property": ["Drawing of randomly displaced supercells: 1 s on 4 vCPUs (Intel Xeon).", "r²SCAN single point, 210 runs: from 5 s (21 atoms, 2×2×2 k-mesh) to 31 s (35 atoms, 12 k-points) on 4 vCPUs (AMD EPYC), summing to 48 min.", "r²SCAN DFPT permittivity and Born charges with their ground state (7 atoms, 120 k-points, further k-points of its own for the field's response): 19 s on 4 vCPUs (Intel Xeon 6975P-C).", "phono3py and FourPhonon, phonon Boltzmann transport with three-phonon scattering and randomly sampled four-phonon processes, after a fit of force constants to given forces (7 atoms, 1,530 three-phonon q-points): 5.3 min on 16 vCPUs (Intel Xeon).", "Together these used 4.6 vCPU-hours."]}}